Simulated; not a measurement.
{"formula": "Co3Ir", "space_group": "Pnma", "property": "band gap", "method": {"name": "HSE06, without phonons or spin–orbit coupling", "program": "dft", "known_error": "In our tests HSE06 closed several narrow gaps, of up to 0.3 eV, and an optical one of 0.75 eV. A zero can also be false where the real crystal has a lower symmetry."}, "notes": ["The remaining notes are on the crystal's structure and ground state.", "r²SCAN puts the magnetic metals Cr, Fe and Co too low in energy beside many of their compounds, so one that has been made can seem unstable, most of all where that element is among its competing phases.", "r²SCAN can give a metal moments that are too large, or that the real one lacks, and can choose the wrong order."], "structure": {"cell": {"a": 4.485, "b": 8.284, "c": 5.098}, "sites": [["Co", "4c", 0.0783, 0.25, 0.1285], ["Co", "8d", 0.2454, 0.5048, 0.8704], ["Ir", "4c", 0.0737, 0.25, 0.6223]], "relaxed_in": "r²SCAN", "starting_structure": "a calculated one from the Alexandria database"}, "values": {"band_gap_eV": 0.0}, "ground_state": {"method": "r²SCAN", "program": "dft", "energy_above_hull_meV_per_atom": 15, "band_gap_eV": 0.0, "band_gap_with_spin_orbit_eV": 0.0, "magnetic_order": "ferromagnetic"}, "notes_on_the_results": {"notes": ["Neither spin has a gap at the Fermi level in HSE06."]}, "run_times": {"this_property": ["HSE06 single point with band energies (16 atoms, 72 k-points, bands at 14 k-points, spin-polarised): 3.0 min on 16 vCPUs (AMD EPYC).", "HSE06 single point (16 atoms, 72 k-points, spin-polarised): 2.0 min on 16 vCPUs (AMD EPYC).", "Together these used 79 vCPU-minutes."]}}